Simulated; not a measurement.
{"formula": "Ba3Cu2Au4", "space_group": "C2/m", "property": "relaxed structure and formation energy", "method": {"name": "r²SCAN", "program": "dft", "known_error": "On alloys and other crystals with few anions or none in our tests, it missed measured formation enthalpies by 0.05 eV per atom and volumes by 1.5% on average. Its competing phases and elements may have used any of our builds. Put on one zero, their energies agreed within 0.13 meV per atom in nine of ten, but about one magnetic run in fifty ended in another state."}, "notes": ["A learned potential took the relaxation's first steps, and DFT finished it. No distortion of lower symmetry was looked for, except any that an order of spins or orbitals brings, so the crystal may be unstable against one.", "The values with spin–orbit coupling rest on a further run, with no atom moved. All the others leave it out.", "The hull is built from a list of measured and predicted phases of these elements, in the same method. Most of those were relaxed by a learned potential and then loosely by DFT, which in a few left the potential's cell as it was.", "In our tests the cohesive energies of 22 transition metals missed by 0.4 eV per atom on average, and a compound carries its elements' errors in proportion.", "The states at the Fermi level are averaged over about 0.1 eV.", "A label such as Ba1 counts that element's sites, in the structure's order.", "The formation energy is relative to bcc Ba, fcc Cu and fcc Au.", "Our list of phases has no other structure of this formula, so none was compared."], "structure": {"cell": {"a": 11.869, "b": 4.642, "c": 9.174, "beta": 104.74}, "sites": [["Ba", "2a", 0, 0, 0], ["Ba", "4i", 0.3355, 0, 0.3329], ["Cu", "4i", 0.3897, 0, 0.7164], ["Au", "4i", 0.0622, 0, 0.381], ["Au", "4i", 0.2849, 0, 0.9311]], "relaxed_in": "r²SCAN", "before_relaxation": {"source": "a calculated one from the Alexandria database", "space_group": "C2/m", "cell": {"a": 12.021, "b": 4.69, "c": 9.309, "beta": 104.81}, "sites": [["Ba", "2a", 0, 0, 0], ["Ba", "4i", 0.3355, 0, 0.3331], ["Cu", "4i", 0.3881, 0, 0.7157], ["Au", "4i", 0.0615, 0, 0.3817], ["Au", "4i", 0.2851, 0, 0.9324]]}}, "values": {"formation_energy_eV_per_atom": -0.594, "energy_above_hull_meV_per_atom": 28, "cohesive_energy_eV_per_atom": 3.66, "band_gap_eV": 0.0, "states_at_fermi_level_per_eV_per_atom": 0.34, "unenhanced_sommerfeld_coefficient_mJ_per_K2_per_mol_of_atoms": 0.81, "density_g_per_cm3": 9.02, "volume_Å3_per_atom": 27.16, "magnetic_order": "none", "formation_energy_with_spin_orbit_eV_per_atom": -0.587, "band_gap_with_spin_orbit_eV": 0.0, "states_at_fermi_level_with_spin_orbit_per_eV_per_atom": 0.36, "dimensions_of_bonding": 3, "is_polar": false, "nearest_neighbours_Å": {"Cu–Au": 2.58, "Ba–Au": 3.38}, "neighbours": {"Ba1": "8 Au (2 at 3.38, 4 at 3.39 and 2 at 3.59 Å) and 4 Cu at 3.48 Å", "Ba2": "8 Au at 3.38 to 3.58 Å and 4 Cu (2 at 3.41 and 2 at 3.48 Å)", "Cu": "3 Au (1 at 2.58 and 2 at 2.60 Å) and 6 Ba (2 at 3.41 and 4 at 3.48 Å)", "Au1": "2 Cu at 2.60 Å (126° apart), 1 Au at 2.93 Å and 6 Ba (2 at 3.38, 2 at 3.48 and 2 at 3.50 Å)", "Au2": "1 Cu at 2.58 Å, 2 Au at 2.86 Å and 6 Ba at 3.39 to 3.59 Å"}, "lowest_mixture_of_other_formulas": [{"formula": "Ba3Au5", "space_group": "Cmcm", "share_of_atoms": 0.444, "formation_energy_eV_per_atom": -0.81, "structure_is_by_analogy": true}, {"formula": "BaAu", "space_group": "Pnma", "share_of_atoms": 0.333, "formation_energy_eV_per_atom": -0.789, "structure_is_from": "the Materials Project"}, {"formula": "Cu", "share_of_atoms": 0.222}], "energy_above_that_mixture_meV_per_atom": 28}, "notes_on_the_results": {"notes": ["The relaxed crystal is itself among the listed phases, one from Alexandria.", "No lower state came from starting with parallel spins."]}, "run_times": {"relaxation_and_ground_state": ["The learned potential PET-MAD, first guess at the structure, which DFT may not use (9 atoms): 12 s on 4 vCPUs (AMD EPYC).", "r²SCAN single point, 2 runs (9 atoms): 13 s (50 k-points, spin-polarised) and 18 s (162 k-points, light settings) on 4 vCPUs (AMD EPYC).", "r²SCAN single point, 3 runs (9 atoms): from 10 s (162 k-points, spin-polarised, light settings) to 18 s (450 k-points) on 16 vCPUs (AMD EPYC), summing to 38 s.", "r²SCAN relaxation (9 atoms, 192 k-points, 5 steps): 14 s on 16 vCPUs (AMD EPYC).", "r²SCAN single point with band energies (9 atoms, 200 k-points, bands at 236 k-points): 22 s on 16 vCPUs (AMD EPYC).", "r²SCAN single point with density of states (9 atoms, 100 k-points, 800-point k-mesh for the density of states): 14 s on 16 vCPUs (AMD EPYC).", "r²SCAN+SOC single point with density of states (9 atoms, 100 k-points, 800-point k-mesh for the density of states): 41 s on 16 vCPUs (AMD EPYC).", "Together these used 37 vCPU-minutes."]}}